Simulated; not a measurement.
{"formula": "Ti2Co3Zn", "space_group": "P4/mmm", "property": "magnetocrystalline anisotropy and orbital moments", "method": {"name": "r²SCAN with spin–orbit coupling, in the projected form, by second variation, summed by tetrahedra", "program": "dft", "known_error": "On 20 ferromagnetic metals in our tests, given their measured structures and orders, it had the measured easy direction for 16 and the anisotropy constant within a factor of two for 10, but another order can reverse its sign. r²SCAN has no unique form for spins that can tilt. On 60 random magnets with small cells, in the DFT code but with smearing, older PAW data and coarser k-meshes, the spin–orbit part in its multicollinear form, which we trust less, differed from the projected form's by a median of 21%, and had the other sign for 6. In the projected form, second variation came within 10% of self-consistent runs for 56 of the 58 of those that had both."}, "notes": ["The anisotropy is for 0 K, and includes the dipolar energy. We haven't tested the orbital moments against measurements.", "The remaining notes are on the crystal's structure and ground state.", "r²SCAN can give a metal moments that are too large, or that the real one lacks, and can choose the wrong order."], "caution": "The crystal's structure or ground state is in some doubt; see the notes after the results.", "values": {"anisotropy_constant_MJ_per_m3": -0.2, "anisotropy_energy_meV_per_magnetic_atom": -0.031, "easy_plane_at_right_angles_to": "c", "direction_is_clear_of_the_k_point_error": true, "orbital_moments_μB": {"spins along c": {"Ti": -0.01, "Co1": 0.038, "Co2": 0.042}, "spins along a": {"Ti": -0.013, "Co1": 0.037, "Co2": 0.045}}}, "structure": {"cell": {"a": 2.991, "c": 8.526}, "sites": [["Ti", "2g", 0, 0, 0.1751], ["Co", "1c", 0.5, 0.5, 0], ["Co", "2h", 0.5, 0.5, 0.3343], ["Zn", "1b", 0, 0, 0.5]], "relaxed_in": "r²SCAN", "starting_structure": "a calculated one from the Alexandria database"}, "ground_state": {"method": "r²SCAN", "program": "dft", "energy_above_hull_meV_per_atom": null, "magnetic_order": "antiferromagnetic", "kind_of_order_is_decided_in_this_method": false}, "notes_on_the_results": {"notes": ["In the calculated order, spins are opposed in all of the Co2–Co2 pairs at 2.83 Å and in none of the Co1–Co2 pairs at 2.85 Å. An element's sites are numbered as they come in the structure. The real crystal's pattern can be another.", "Spin–orbit coupling is added to the collinear state by second variation. In r²SCAN the spin moments within atomic spheres are Ti ±0.32, Co1 ±1.29, Co2 ±1.21 μB. The magnetic atoms are taken to be those of Co1 and Co2.", "The spins lie in the plane at right angles to c. Along c they cost 0.0311 meV per magnetic atom more, so K = −0.196 MJ/m³, to within about 0.017 from the k-points and how they are summed.", "In meV per magnetic atom, the energy along a less that along c is made of −0.0232 from spin–orbit coupling in second variation with smearing, +0.0001 from removing the smearing and −0.0080 from the dipolar fields between the atoms (without a sample's shape). Half the change in each element's spin–orbit energy is Ti +0.0051, Co −0.0306, Zn +0.0028. That splits what two elements cause together equally between them, and would add up to the first part if second order were exact.", "Orbital moments are means over a site's atoms, projected on orthogonalised (Löwdin) atomic orbitals, in second variation, and positive where parallel to the atom's spin.", "The dipolar part is summed over the spin density of the run without spin–orbit coupling. It leaves out each atom's field on itself, taking an atom to be all the points that lie nearest to it. With touching spheres as the atoms, it would be −0.0071 meV per magnetic atom, in place of −0.0080.", "In its projected form, r²SCAN sees the spin density only along the direction that is being tested, so a tilt of the spins away from that direction has no exchange field.", "The finest k-mesh has 4,056 points. The directions' energies are summed on it by tetrahedra, which have no smearing but converge more slowly with the k-mesh. The density, the spin and orbital moments and the elements' shares have a Gaussian smearing of 0.1 eV. The PAW data and the cutoff, of 561 eV, are the defaults of the DFT code.", "The remaining notes are on the crystal's structure and ground state.", "The magnetic order is undecided, since the lowest states are too close to rank with confidence.", "The energy above the hull isn't given."]}, "run_times": {"this_property": ["r²SCAN single point (12 atoms, 507 k-points, spin-polarised): 34 s on 4 vCPUs (Intel Xeon).", "NumPy and SciPy, dipolar sum over the spin density: 5 s on 4 vCPUs (Intel Xeon).", "r²SCAN single point with force-theorem magnetic anisotropy, continued from the converged state (12 atoms, 507 k-points, 4,056-point k-mesh for the non-self-consistent bands, spin-polarised): 9.8 min on 4 vCPUs (Intel Xeon).", "Together these used 42 vCPU-minutes."]}}